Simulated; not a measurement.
{"formula": "BiMnO3", "space_group": "C2/c", "property": "relaxed structure and ground state", "method": {"name": "MS2", "program": "VASP 6.6.1", "in_general": "The crystal is relaxed with density functional theory in VASP, a plane-wave PAW code, using MS2, a meta-GGA functional, with spin. DFT starts from a learned potential's guess (PET-MAD or PET-OMat) where that lies near the starting structure, and from the starting structure too where the guess goes far. A few collinear magnetic orders are tried wherever a moment survives, and the relaxation keeps the starting symmetry unless such an order lowers it. All this is at 0 K, for perfectly ordered crystals, without zero-point energy, spin–orbit coupling, a Hubbard U or long-range dispersion forces. VASP gives the energies, forces and stresses, and our own optimiser moves the atoms and the cell, with the stress corrected for the finite cutoff. In our tests, runs on one structure settled in states up to 0.17 eV per atom apart, and volumes were up to 8% too small.", "caveats": ["Spin–orbit coupling, which is left out, may narrow or close this gap. In our tests on 266 insulators with bismuth, pooled over methods from PBE and r²SCAN to hybrids and G₀W₀, it took 0.45 eV off the gap in the median, and up to 1.7."]}, "structure": {"cell": {"a": 9.538, "b": 5.593, "c": 9.843, "beta": 110.89}, "sites": [["Bi", "8f", 0.1359, 0.2214, 0.6242], ["Mn", "4c", 0.25, 0.25, 0], ["Mn", "4e", 0, 0.2114, 0.25], ["O", "8f", 0.0983, 0.1749, 0.081], ["O", "8f", 0.145, 0.4317, 0.3698], ["O", "8f", 0.1469, 0.0459, 0.8362]], "relaxed_in": "MS2", "starting_structure": "a calculated one from the Materials Project", "before_relaxation": {"space_group": "C2/c", "cell": {"a": 9.709, "b": 5.7, "c": 10, "beta": 110.85}, "sites": [["Bi", "8f", 0.137, 0.2177, 0.6236], ["Mn", "4c", 0.25, 0.25, 0], ["Mn", "4e", 0, 0.213, 0.25], ["O", "8f", 0.096, 0.1747, 0.079], ["O", "8f", 0.1464, 0.4334, 0.3716], ["O", "8f", 0.1494, 0.0433, 0.8344]]}}, "values": {"volume_Å3_per_atom": 12.27, "density_g_per_cm3": 8.45, "formation_energy_eV_per_atom": -1.549, "band_gap_eV": 0.36, "least_direct_gap_eV": 0.44, "magnetic_order": "ferromagnetic", "net_spin_moment_μB_per_formula_unit": 4.0, "largest_atomic_spin_moment_μB": 3.24}, "notes_on_the_results": {"notes": ["Relaxed BiMnO₃: space group C2/c, 20 atoms in the primitive cell, 12.27 Å³ per atom, 8.45 g/cm³", "Neighbours: Bi has 9 O at 2.24 to 3.15 Å [2 more O at 3.24 to 3.33 Å]. Mn1 has 6 O (4 at 1.93 and 2 at 2.21 Å) [MnO₆ octahedron, uneven bonds, angles 81 to 99°]. Mn2 has 6 O (2 at 1.91, 2 at 1.98 and 2 at 2.19 Å) [MnO₆ octahedron, uneven bonds, angles 80 to 100°]. O1 has 2 Mn at 1.93 and 2.19 Å and 2 Bi at 2.26 and 2.43 Å. O2 has 2 Mn at 1.91 and 2.21 Å and 2 Bi at 2.24 and 2.80 Å. O3 has 2 Mn at 1.93 and 1.98 Å (149° apart) and 3 Bi (1 at 2.27, 1 at 2.68 and 1 at 3.02 Å). The shortest Bi–Mn distance is 3.20 Å, Mn–Mn 3.77 Å and Bi–Bi 3.78 Å.", "Formation energy: −1.549 eV per atom, from rhombohedral Bi (space group R-3m), antiferromagnetic distorted δ-Mn (space group I4/mmm, not its usual form) and O₂ molecules.", "Magnetism: undecided, since the lowest states are too close to rank with confidence. One has opposed spins and no net moment, and the results here are for another, which is ferromagnetic, with a net moment of 4.00 μB per formula unit (μ₀M = 0.760 T). The pairs that O bridges at over 140° are Mn–O–Mn at 3.77 to 4.08 Å (149 to 162°). The moments within atomic spheres, whose radii are about 0.4 of each atom's shortest bond and so grow with it, are Mn1 3.24, Mn2 3.23, O1 0.06, O2 0.07, O3 0.03 μB.", "This is the lowest state found from 11 collinear starts. On the structure relaxed from parallel spins, rougher runs with fewer k-points give the states these energies in meV per Mn, by the share of pairs that are opposed: parallel, 0; 1/4 of Mn1–Mn2 at 3.77 Å, none at 4.00 Å, 1/4 at 4.08 Å and 1/4 of Mn2–Mn2 at 5.46 Å, +8.5; half of Mn1–Mn2 at 3.77 Å, half at 4.00 Å, half at 4.08 Å and all of Mn2–Mn2 at 5.46 Å, +9.9; all of Mn1–Mn2 at 3.77 Å, all at 4.00 Å, all at 4.08 Å and none of Mn2–Mn2 at 5.46 Å, +40. With each relaxed and with the full k-points, the best other state lies 1.2 meV per Mn higher. The gap depends on the order: in MS2 and on the same k-points, the other state, with opposed spins and no net moment, has a gap that is 0.28 eV wider. The list leaves out further states, from +11.4 up.", "Band gap (MS2): 0.36 eV, indirect, from a point near k = (0, 0.34, 0) to a point near k = (0.56, 0.42, −0.53). Both edges belong to the majority spin. The least direct gap within one spin is 0.44 eV, at a point near k = (0, 0.35, 0). Spin–orbit coupling, which is left out, may narrow or close this gap. In our tests on 266 insulators with bismuth, pooled over methods from PBE and r²SCAN to hybrids and G₀W₀, it took 0.45 eV off the gap in the median, and up to 1.7. Here k is in the reciprocal axes of the conventional cell."]}, "run_times": {"this_calculation": ["VASP, MS2 single point (20 atoms, 24 k-points, spin-polarised, light settings): 14 min on 4 vCPUs (AMD EPYC).", "VASP, MS2 single point, 15 runs (spin-polarised): from 6.3 min (20 atoms, 32 k-points, light settings) to 78 min (80 atoms, 8 k-points, light settings) on 16 vCPUs, summing to 5.9 h.", "VASP, MS2 single point, 2 runs (spin-polarised): 1.8 h (40 atoms, 64 k-points) and 3.7 h (80 atoms, 32 k-points) on 32 vCPUs (AMD EPYC).", "The learned potential PET-OMat, finite-difference Hessian to precondition DFT's relaxation, 5 runs: from 13 s (20 atoms) to 37 s (80 atoms) on 4 vCPUs (AMD EPYC), summing to 97 s.", "VASP, MS2 relaxation (20 atoms, 48 k-points, spin-polarised, 4 steps): 58 min on 16 vCPUs (AMD EPYC).", "VASP, MS2 relaxation, 4 runs (spin-polarised): from 19 min (20 atoms, 50 k-points, 4 steps) to 4.8 h (80 atoms, 12 k-points, 5 steps) on 32 vCPUs, summing to 7.6 h.", "VASP, MS2 single point with band energies (20 atoms, 128 k-points, bands at 262 k-points, spin-polarised): 49 min on 32 vCPUs (Intel Xeon).", "Together these used 557 vCPU-hours."]}}